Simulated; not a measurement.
{"formula": "HfV3O9", "space_group": "Cc", "property": "surface energy and band edges", "of": {"face": "(1 0 -1)", "terminations": ["O, with VO at 1.21 Å beneath it as cut", "O, with O at 0.73 Å beneath it as cut"]}, "method": {"name": "r²SCAN+U (U = 1 eV on V) on a slab", "program": "dft"}, "notes": ["The cut isn't flat, but goes round some atoms.", "The cut breaks 4.7 Hf–O (2.06 to 2.09 Å) and 2.4 V–O (1.85 Å) bonds per nm², for the two new faces together.", "The slab's two sides differ, so its energy and stress are their means, and any pair of numbers is in the order of the terminations.", "With a U, the d or f electrons at a face may have several states, and no other was sought.", "The slab is bare and stoichiometric. A learned potential (PET-OMat) chose its cut.", "The values leave out spin–orbit coupling.", "The remaining notes are on the crystal's structure and ground state.", "r²SCAN+U can choose the wrong magnetic order, or give one to a crystal that really has none.", "A U can give moments to a compound with one d electron that really has none, as it does the metal SrVO₃, and VO₂, whose ions really pair."], "caution": "Some of these results are doubtful; see the notes after them.", "structure": {"cell": {"a": 14.562, "b": 7.153, "c": 10.452, "beta": 126.57}, "sites": [["Hf", "4a", 0, 0.2433, 0], ["V", "4a", 0.1284, 0.4064, 0.8181], ["V", "4a", 0.2543, 0.0413, 0.7553], ["V", "4a", 0.3645, 0.3987, 0.6746], ["O", "4a", 0.0259, 0.3536, 0.8425], ["O", "4a", 0.091, 0.4554, 0.1606], ["O", "4a", 0.1451, 0.0828, 0.1007], ["O", "4a", 0.2005, 0.192, 0.8217], ["O", "4a", 0.2467, 0.4907, 0.5038], ["O", "4a", 0.3242, 0.1715, 0.6953], ["O", "4a", 0.3497, 0.1072, 0.4005], ["O", "4a", 0.4042, 0.4695, 0.3333], ["O", "4a", 0.4708, 0.3779, 0.6549]], "relaxed_in": "r²SCAN+U (U = 1 eV on V)", "starting_structure": "a calculated one from the Alexandria database", "slab": {"atoms": 78, "thickness_A": 15.5, "surface_cell": {"a": 7.15, "b": 11.83, "gamma": 90.0}}}, "values": {"mean_surface_energy_J_per_m2": null, "ionisation_energy_eV": null, "electron_affinity_eV": null}, "ground_state": {"method": "r²SCAN+U", "program": "dft", "energy_above_hull_meV_per_atom": 51, "magnetic_order": "ferromagnetic", "kind_of_order_is_decided_in_this_method": false}, "notes_on_the_results": {"notes": ["Those differ slightly, which adds to the error of any difference between the runs, and can by itself fail a check.", "As cut, the slab seems to have an electric field inside, from a polar cut or from charge that passes between its sides, and it wasn't relaxed. Another termination of this face needn't have one. Such a field tilts a slab's levels, and makes its energy depend on its thickness. So its figures are unreliable, and none is given as a value.", "The remaining notes are on the crystal's structure and ground state.", "The magnetic order is undecided, since the lowest states are too close to rank with confidence."], "on_the_method": {"known_error": "None applies, since it gives no value."}}, "run_times": {"this_property": ["The learned potential PET-OMat, first guess at the structure, which DFT may not use (26 atoms): 10 s on 4 vCPUs (Intel Xeon).", "The learned potential PET-OMat, screening and relaxations of candidate slabs, 5 runs: from 2.2 min (at most 96 atoms, 1 face) to 14 min (at most 96 atoms, 12 faces) on 16 vCPUs (AMD EPYC), summing to 30 min.", "r²SCAN+U single point, 3 runs (spin-polarised, cell with vacuum): from 32 min (78 atoms, 16 k-points) to 58 min (78 atoms, 48 k-points) on 32 vCPUs, summing to 2.3 h.", "r²SCAN+U single point (78 atoms, 12 k-points, spin-polarised, cell with vacuum): 49 min on 16 vCPUs (AMD EPYC).", "r²SCAN+U single point, 17 runs (spin-polarised): from 29 s (26 atoms, 72 k-points) to 36 min (78 atoms, 42 k-points, cell with vacuum) on 16 vCPUs (AMD EPYC), summing to 2.2 h.", "r²SCAN+U single point (130 atoms, 35 k-points, spin-polarised, cell with vacuum): 44 min on 32 vCPUs (AMD EPYC).", "r²SCAN+U relaxation in a fixed cell, 5 runs (spin-polarised): from 2.6 min (26 atoms, 96 k-points, 9 steps) to 7.4 min (78 atoms, 15 k-points, cell with vacuum, 6 steps) on 16 vCPUs (AMD EPYC), summing to 25 min.", "r²SCAN+U relaxation in a fixed cell (52 atoms, 9 k-points, spin-polarised, cell with vacuum, 21 steps): 76 min on 16 vCPUs (AMD EPYC).", "r²SCAN+U single point with band energies, 2 runs (spin-polarised): 22 s (26 atoms, 45 k-points, bands at 1 k-point) and 4.5 min (78 atoms, 16 k-points, bands at 17 k-points, cell with vacuum) on 16 vCPUs (AMD EPYC).", "r²SCAN+U single point with band energies (26 atoms, 18 k-points, bands at 1 k-point, spin-polarised): 33 s on 4 vCPUs (AMD EPYC).", "HSE06 single point with band energies (26 atoms, 18 k-points, bands at 2 k-points, spin-polarised): 91 s on 16 vCPUs (AMD EPYC).", "HSE06 single point, unfinished (52 atoms, 4 k-points, spin-polarised, cell with vacuum): 20 h on 16 vCPUs (AMD EPYC).", "Together these used 502 vCPU-hours.", "These runs were for 5 cuts of its faces together."]}}